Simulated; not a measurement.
{"formula": "TiCu5Au6", "space_group": "Immm", "property": "plasma frequency and Fermi velocity", "method": {"name": "r²SCAN", "program": "The DFT code and BoltzTraP2 26.3.1", "known_error": "In our tests on 28 metals, its plasma frequencies missed the measured ones by 13% in the median and were mostly too high, most of all in the magnets Fe and FeSn, at 1.7 and 2.6 times the measured."}, "notes": ["BoltzTraP2 interpolated the bands from 454 irreducible k-points. The sums over the Fermi surface are at 300 K, without spin–orbit coupling. The plasma frequency is Drude's, unscreened. All electrons are taken to have one mean free path λ, which isn't calculated. Correlations that make electrons heavier are left out."], "structure": {"cell": {"a": 4.339, "b": 6.384, "c": 12.9}, "sites": [["Ti", "2a", 0, 0, 0], ["Cu", "2d", 0.5, 0, 0.5], ["Cu", "4i", 0, 0, 0.3317], ["Cu", "4j", 0.5, 0, 0.1591], ["Au", "4h", 0, 0.239, 0.5], ["Au", "8l", 0, 0.253, 0.1694]], "relaxed_in": "r²SCAN", "starting_structure": "a calculated one from the Alexandria database"}, "values": {"plasma_frequency_eV": 4.1, "rms_fermi_velocity_1e5_m_per_s": 4.86, "resistivity_times_mean_free_path_1e-16_ohm_m2": 15.6, "lowest_plasma_frequency_eV": 2.75, "highest_plasma_frequency_eV": 4.92, "resistivity_times_mean_free_path_along_best_axis_1e-16_ohm_m2": 11.6, "resistivity_times_mean_free_path_along_worst_axis_1e-16_ohm_m2": 32.3}, "ground_state": {"method": "r²SCAN", "program": "dft", "energy_above_hull_meV_per_atom": 45, "magnetic_order": "none"}, "notes_on_the_results": {"notes": ["The plasma frequency is 4.92 eV along b, 4.31 along a and 2.75 along c, with a root mean square of 4.10. On their own k-mesh, these sums have 0.41 states per eV and atom at the Fermi level.", "The resistivity times λ is 11.6 × 10⁻¹⁶ Ω m² along b, 13.3 along a and 32.3 along c, with a harmonic mean of 15.6."]}, "run_times": {"this_property": ["r²SCAN single point with band energies, 6 runs (12 atoms, 243 k-points): from 8 s (bands at 77 k-points) to 43 s (bands at 227 k-points) on 16 vCPUs, summing to 2.6 min.", "BoltzTraP2, band interpolation and Boltzmann transport, 3 runs (12 atoms, 7 bands): from 8 s (77 irreducible k-points) to 9 s (454 irreducible k-points) on 4 vCPUs (AMD EPYC), summing to 25 s.", "Together these used 43 vCPU-minutes."]}}